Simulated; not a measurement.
{"formula": "MgPt2Cu", "space_group": "Cmmm", "property": "electric field gradients and quadrupole couplings", "method": {"name": "r²SCAN", "program": "dft", "known_error": "These runs use's own PAW data, which differ from the ground state's."}, "notes": ["The gradients are for atoms at rest. Vzz is the tensor's principal value of largest size. A coupling is the size of eQVzz/h, for the isotope's tabulated quadrupole moment Q (Stone, IAEA, INDC(NDS)-0833, 2021).", "Spin–orbit coupling is left out, which can move the gradients at and beside Pt. In our tests it moved some heavy elements' by next to nothing, and Bi's in Bi₂Se₃ by over half.", "We haven't compared a gradient at Pt with measurement, so the known error doesn't cover it."], "caution": "Some of these results are doubtful; see the notes after them.", "values": {"sites": {"Mg": {"Vzz_1e21_V_per_m2": -0.64, "asymmetry": 0.0, "isotope": "25Mg", "quadrupole_coupling_size_MHz": 3.1, "highest_NQR_line_MHz": 0.929}, "Pt": {"Vzz_1e21_V_per_m2": 19.0, "asymmetry": 0.25, "Vzz_axis": "at 38° to its shortest bond (to Mg)"}, "Cu": {"Vzz_1e21_V_per_m2": 1.06, "asymmetry": 0.09, "isotope": "63Cu", "quadrupole_coupling_size_MHz": 5.67, "highest_NQR_line_MHz": 2.84}}}, "structure": {"cell": {"a": 5.669, "b": 7.015, "c": 2.883}, "sites": [["Mg", "2a", 0, 0, 0], ["Pt", "4f", 0.25, 0.25, 0.5], ["Cu", "2b", 0.5, 0, 0]], "relaxed_in": "r²SCAN", "starting_structure": "a calculated one from the Alexandria database"}, "ground_state": {"method": "r²SCAN", "program": "dft", "energy_above_hull_meV_per_atom": 33, "magnetic_order": "none"}, "notes_on_the_results": {"notes": ["By Löwdin's projections in the DFT code, Pt's d orbitals hold 9.31 electrons, and dxy + dx²−y² − (dxz + dyz)/2 − dz² is −0.10, with z along the axis of Vzz. These counts move charge from anions to cations, so they compare only between sites with like neighbours, and to about 0.03 electron. A positive imbalance makes Vzz more positive, but uneven p orbitals, which aren't counted, often outweigh it.", "The gradient at Pt is what is left of large parts that cancel.", "At Mg and Cu, a coarser mesh of k-points may change the gradient by up to a quarter, or by 0.04 × 10²¹ V/m² where it is small.", "The remaining notes are on the crystal's structure and ground state.", "The crystal lies 33 meV per atom above another structure of this formula, one from OQMD in space group P4/mmm."]}, "run_times": {"this_property": ["r²SCAN single point with electric field gradients (4 atoms, 17,640 k-points): 3.0 min on 4 vCPUs (Intel Xeon).", "r²SCAN single point with electric field gradients on a coarser k-mesh as a check (4 atoms, 6,750 k-points): 89 s on 4 vCPUs (Intel Xeon).", "r²SCAN single point (4 atoms, 3,800 k-points): 43 s on 4 vCPUs (Intel Xeon).", "Together these used 21 vCPU-minutes."]}}